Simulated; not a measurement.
{"formula": "CsVF3", "space_group": "Pm-3m", "property": "magnetic ordering temperature, exchange couplings and magnons", "method": {"name": "r²SCAN+U (U = 1 eV on V) fit to collinear orders' energies, with a classical Monte Carlo", "program": "The DFT code and UppASD 6.0.2", "known_error": "On oxides and fluorides with a U it was mostly too low, and came within a quarter of the measured ordering temperature for 7 of 9 in our first test but only 1 of 11 in a second, where it gave 0.1 to 2 times the measured one, and it was far too high for a ferromagnetic iodide."}, "notes": ["The couplings are from the energies of collinear orders, with the relaxed crystal held. 14 runs were made, in cells of up to 20 atoms. The k-meshes have 32 to 64 points.", "The magnons are from linear spin-wave theory without anisotropy.", "The Curie–Weiss temperature is much rougher than an ordering temperature, and can have the wrong sign where couplings compete.", "A coupling's neighbours are the number of such pairs that an atom of its first site has, on average.", "With the same couplings, quantum spins S would have mean-field and Curie–Weiss temperatures (S + 1)/S times as large as these classical ones.", "With a U the couplings and magnons may still be too strong. Classical spins order too low, which can hide that in the temperature.", "The remaining notes are on the crystal's structure and ground state.", "In our tests on five chlorides and bromides, the gap in r²SCAN with a U was up to 1.5 eV too narrow. We have tested no fluoride, whose gap may be several eV too narrow.", "r²SCAN+U can choose the wrong magnetic order, or give one to a crystal that really has none."], "caution": "The crystal's structure or ground state is in some doubt; see the notes after the results.", "structure": {"cell": {"a": 4.282}, "sites": [["Cs", "1a", 0, 0, 0], ["V", "1b", 0.5, 0.5, 0.5], ["F", "3c", 0, 0.5, 0.5]], "relaxed_in": "r²SCAN+U (U = 1 eV on V)", "starting_structure": "a calculated one from the Alexandria database"}, "values": {"neel_temperature_K": 72, "mean_field_temperature_K": 99, "curie_weiss_temperature_K": -101, "model_keeps_the_order": true, "magnon_bandwidth_meV": 17, "fastest_magnon_speed_km_per_s": 6.4, "mean_spins_with_what_they_induce_μB": {"V": 3.0}, "chief_couplings": [{"pair": "V–V", "distance_Å": 4.28, "neighbours": 6, "spins": "opposed", "J_meV": -4.3}, {"pair": "V–V", "distance_Å": 6.06, "neighbours": 12, "spins": "parallel", "J_meV": -0.01}, {"pair": "V–V", "distance_Å": 8.56, "neighbours": 6, "spins": "parallel", "J_meV": -0.01}]}, "ground_state": {"method": "r²SCAN+U", "program": "dft", "energy_above_hull_meV_per_atom": 11, "magnetic_order": "antiferromagnetic"}, "notes_on_the_results": {"notes": ["They are fitted to E = −Σ J e·e over pairs of unit vectors, so a positive J favours parallel spins. There are 4 couplings, out to 8.6 Å, which take in those of longer bonds. Of the couplings, 1 is too small to tell from none, and taken as none. The fit misses the energies by 0.01 meV per spin, where those energies span 26 meV per spin.", "All of one atom's couplings add up to: V +25.7 meV. In such a sum each counts as positive where it favours this order. In the model, parallel spins lie 26 meV per spin above this order, with the structure held.", "In the model this order is stable against every small turn, so no spiral, canting or other order lies lower.", "The remaining notes are on the crystal's structure and ground state.", "The crystal lies 11 meV per atom above another structure of this formula, one built by analogy with a form of CsMnF₃, in space group P6_3/mmc.", "The lowest calculated mixture of competing phases rests on the fitted energy of V, with which that metal's compounds are usually off by 0.1 eV for each of its atoms, and seldom by over 0.3. Alloys and other metal-rich compounds of V are left out in r²SCAN+U, and one of them might lower the mixture."]}, "run_times": {"this_property": ["r²SCAN+U single point, 14 runs (spin-polarised): from 9 s (10 atoms, 4×4×4 k-mesh) to 28 s (20 atoms, 36 k-points) on 4 vCPUs (Intel Xeon), summing to 4.4 min.", "UppASD, classical Heisenberg Monte Carlo temperature scan with the model's ground state and spin waves (2 spins and 24 couplings per cell, supercells of some thousands of spins): 20 s on 16 vCPUs (AMD EPYC).", "Together these used 23 vCPU-minutes."]}}